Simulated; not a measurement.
{"formula": "TlTaS3", "space_group": "Pnma", "property": "relaxed structure and ground state", "method": {"name": "HSEsol", "program": "dft", "in_general": "The crystal is relaxed with density functional theory in a plane-wave PAW code, using HSEsol, a hybrid of PBEsol with a quarter of exact exchange at short range, with spin. DFT starts from a learned potential's guess (PET-MAD or PET-OMat) where that lies near the starting structure, and from the starting structure too where the guess goes far. A few collinear magnetic orders are tried wherever a moment survives, and the relaxation keeps the starting symmetry unless such an order lowers it. All this is at 0 K, for perfectly ordered crystals, without zero-point energy, spin–orbit coupling, a Hubbard U or long-range dispersion forces. Here r²SCAN relaxes each crystal first and searches its magnetic orders. HSEsol then relaxes it again on a coarser k-mesh, and its energy is corrected to the usual mesh by the change that r²SCAN shows between the two. In HSE06, where we tested it, that leaves an error of about 2 meV per atom in an insulator, and up to 20 in a metal. Where both functionals give a crystal no moments and a gap of over 0.15 eV, and r²SCAN shows that the coarser mesh displaces its structure, that is corrected in the same way.", "caveats": ["Spin–orbit coupling, which is left out, may narrow or close this gap. In our tests on 202 insulators with thallium, pooled over methods from PBE and r²SCAN to hybrids and G₀W₀, it took 0.15 eV off the gap in the median, and up to 1.0.", "HSEsol keeps HSE06's screening length, which HSE06's authors chose partly by its agreement with 13 solids' measured band gaps, and this crystal may have been among them."]}, "structure": {"cell": {"a": 9.204, "b": 3.477, "c": 14.19}, "sites": [["Tl", "4c", 0.0208, 0.25, 0.1728], ["Ta", "4c", 0.3393, 0.25, 0.9306], ["S", "4c", 0.2473, 0.25, 0.7853], ["S", "4c", 0.3103, 0.25, 0.5004], ["S", "4c", 0.4765, 0.25, 0.0989]], "relaxed_in": "HSEsol", "starting_structure": "a measured one from the Crystallography Open Database", "before_relaxation": {"space_group": "Pnma", "cell": {"a": 9.228, "b": 3.503, "c": 14.209}, "sites": [["Tl", "4c", 0.0272, 0.25, 0.1708], ["Ta", "4c", 0.3393, 0.25, 0.9306], ["S", "4c", 0.2454, 0.25, 0.7854], ["S", "4c", 0.3105, 0.25, 0.5015], ["S", "4c", 0.4758, 0.25, 0.1]]}}, "values": {"volume_Å3_per_atom": 22.7, "density_g_per_cm3": 7.04, "formation_energy_eV_per_atom": -0.896, "band_gap_eV": 0.89, "least_direct_gap_eV": 0.91, "magnetic_order": "none"}, "measured": ["Measured at an unlisted temperature: a = 9.228 Å, b = 3.503 Å and c = 14.209 Å (Teske et al., Zeitschrift für anorganische und allgemeine Chemie 628, 1511, 2002; COD 1535386). The relaxed volume is 1.1% smaller. In the measured cell, the relaxed fractional coordinates put every atom within 0.07 Å of its measured place."], "notes_on_the_results": {"notes": ["Relaxed TlTaS₃: space group Pnma, 20 atoms in the primitive cell, 22.70 Å³ per atom, 7.04 g/cm³", "Neighbours: Tl has 8 S at 3.08 to 3.38 Å and 2 Tl at 3.48 Å. Ta has 6 S at 2.23 to 2.70 Å [TaS₆ octahedron, uneven bonds, angles 80 to 99°]. S1 has 1 Ta at 2.23 Å and 4 Tl (2 at 3.08 and 2 at 3.18 Å). S2 has 2 Ta at 2.43 Å (91° apart) and 3 Tl (1 at 3.13 and 2 at 3.38 Å). S3 has 3 Ta (2 at 2.46 and 1 at 2.70 Å) and 1 Tl at 3.27 Å. The shortest Ta–Ta distance is 3.48 Å.", "Formation energy: −0.896 eV per atom, from hcp Tl (space group P6_3/mmc), bcc Ta (space group Im-3m) and orthorhombic S₈ (space group Fddd).", "Magnetism: no moments. No lower state with moments came from a search in r²SCAN, or from a start with high spins in HSEsol.", "r²SCAN had relaxed the crystal to 23.76 Å³ per atom.", "Band gap (HSEsol): 0.89 eV, indirect, from a point near k = (0.08, 0, 0) to a point near k = (0.25, 0, 0). At their nearest, the two edges' k-points lie 0.11 Å⁻¹ apart. The least direct gap is 0.91 eV, at a point near k = (0.17, 0, 0). Spin–orbit coupling, which is left out, may narrow or close this gap. In our tests on 202 insulators with thallium, pooled over methods from PBE and r²SCAN to hybrids and G₀W₀, it took 0.15 eV off the gap in the median, and up to 1.0. On this structure r²SCAN's gap is 0.58 eV, and its least direct gap is 0.60 eV. Here k is in the reciprocal axes of the conventional cell."]}, "run_times": {"this_calculation": ["r²SCAN single point, 4 runs (20 atoms): from 8 s (24 k-points) to 17 s (96 k-points) on 4 vCPUs (AMD EPYC), summing to 52 s.", "r²SCAN relaxation, 2 runs (20 atoms): 8 s (84 k-points, 2 steps) and 12 s (42 k-points, 9 steps) on 16 vCPUs (AMD EPYC).", "HSEsol single point, 4 runs (20 atoms, 24 k-points): from 1.7 min to 4.2 min (spin-polarised) on 16 vCPUs, summing to 12 min.", "HSEsol single point (20 atoms, 32 k-points): 47 s on 32 vCPUs (AMD EPYC).", "PBEsol+U single point (20 atoms, 6 k-points, spin-polarised): 7 s on 4 vCPUs (AMD EPYC).", "HSEsol relaxation (20 atoms, 24 k-points, 8 steps): 9.5 min on 16 vCPUs (AMD EPYC).", "r²SCAN single point with band energies, 2 runs (20 atoms, 60 k-points): 6 s (bands at 11 k-points) and 10 s (bands at 88 k-points) on 16 vCPUs (AMD EPYC).", "r²SCAN single point with band energies, 2 runs (20 atoms, 60 k-points, bands at 7 k-points): 10 s each on 4 vCPUs (AMD EPYC).", "HSEsol single point with band energies (20 atoms, 32 k-points, bands at 4 k-points): 77 s on 32 vCPUs (AMD EPYC).", "Together these used 7.1 vCPU-hours."]}}